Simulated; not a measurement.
{"step": "Rh(acac)(cod)* → Rh(cod)* + acac*", "covered_by": "acac*, 2 in the cell, or 1.1 a nm²", "abbreviations": {"acac": "acetylacetonate, C5H7O2", "cod": "1,5-cyclooctadiene, C8H12"}, "face": "Rh(211)", "about": "Part of a network of reactions for the thermal atomic layer deposition of Rh on itself. The slab was cut from the crystal at rev-vdW-DF2's lattice (a = 3.811 Å), and is 8.4 Å thick, with its lowest 50% of atoms held. It has (111) terraces three atoms wide, between (100) steps. In rev-vdW-DF2's tests of this slab with Cl, CO and an adatom, a finer k-mesh than the energies' moved an energy of adsorption by up to 0.02 eV (1.3%), a wider cell (where the site was the same) by 0.006 eV (0.4%), and more held layers by 0.03 eV (1.7%), where the percentages are of those energies' mean size. The clean slab has no moment in rev-vdW-DF2, but r²SCAN+rVV10 has a magnetic state that is 2 meV an atom lower, which isn't used.", "method": "Plane-wave PAW DFT in our DFT code. rev-vdW-DF2 made the structures and vibrations, from starts that learned potentials proposed, and r²SCAN+rVV10, optB88-vdW and RPBE are single points on those structures. optB88-vdW is close kin to rev-vdW-DF2, so their agreement shows little. RPBE has no dispersion, so it binds large fragments too weakly, to the slab and to each other. A star marks what is adsorbed. Energies are electronic, with no zero-point energy unless they say so. PET-MAD ran with D3 dispersion. The slab is Rh120, with its lowest 60 atoms held, in a cell of 1.78 nm² by 27.5 Å, with a dipole correction. Its k-mesh is 2×2 shifted for structures and 2×2 shifted for energies, which are extrapolated from a Gaussian smearing of 0.2 eV. Each energy had a search for lower electronic states. rev-vdW-DF2's also tested for a magnet, and the other methods have spin only where it found one. In a bond or a structure the slab's atoms are marked (s) and the layer's (l), and z is from the slab's highest atom under the layer alone. Atoms count as bonded within 1.22 times the sum of their covalent radii plus 0.1 Å, and hollows of different stacking aren't told apart. Wavenumbers are with the slab held still, so by the reduced mass the stretch of a bond to one of its atoms is too low, by up to about half where that atom is much the lighter. The layer is held still too, so the stretch of a heavy atom's bond to one of its light atoms can be several times too low. The layer's copies are spectators, and whatever the equation names is added to them. Every structure has that same count, which stay whole on the slab but are arranged anew, and its energy is taken against the layer alone, as its own search arranged it, which needn't be the lowest way. What is added can squeeze the spectators into the rest of a small cell, which can cost more than on a wide face at this coverage. Only a metal atom that is added, bare or in a complex, may bond to spectators, and not if one of its ligands is their like. Any other bond to one counts as another species, and so as another step. Whether such a layer would form, or last at a process's temperature, isn't tested here. Each reactant and product is at its lowest found, in a cell of its own with the whole layer. But Rh(acac)(cod)* was sought by landing the free molecule, so a lower form may lie behind a barrier. A path may pass through such a form, and the values still count from the given one.", "the_layer_alone_in_rev-vdW-DF2": {"copies_by_their_bonds": {"C to 1 Rh (×2); O to 1 Rh (×2)": 2}}, "search": "The learned potential PET-MAD began 32 scans, tried tops in 96 further arrangements of the spectators, and refined the lowest. A further search put DFT's top on the clean face among the spectators. Another search began from a low pose of Rh(acac)(cod)* that DFT had relaxed. DFT tried only the lowest few paths, and a lower one may exist. Moves between sites, of the spectators too, are taken to be faster than the step.", "known_errors": ["Against 15 barriers of small molecules on Ru, Rh, Ir and NiAl, derived from measurements (three are those of functionals that match molecular beams, one of them RPBE), the mean absolute error was 0.41 eV (46% of the mean size) in rev-vdW-DF2, 0.50 (55%) in r²SCAN+rVV10, 0.35 (39%) in optB88-vdW and 0.16 (18%) in RPBE. On average rev-vdW-DF2 put the 7 from the gas 0.56 eV (77%) too low, the 5 splittings on the surface 0.29 eV (31%) too low and the 3 recombinations 0.28 eV (22%) too high. In rev-vdW-DF2, 29 differences between them of over 0.2 eV (0.87 on average) were 58% off, and 86% had the right sign. So rev-vdW-DF2 missed our pass mark (0.2 eV and 25%, with differences under 50% off and 85% right in sign). RPBE met it. Trends between faces are barely tested. No measured case had a halogen, a precursor or a large ligand, or was on Mo or a silicide.", "In all 26 whole reactions that were checked against tabulated enthalpies (of metal halides, carbonyls and RuO₄), all four methods put the way from the gaseous precursor to the film too far uphill, by a mean 1.6 to 1.9 eV a molecule (47% to 57% of the mean size). Their spread doesn't show this error, and how it's shared among the steps is unknown.", "That check is of clean faces. Among spectators only two values were checked, water's binding among O on Ru and CO's barrier to burning among O on Rh (with 0.44 of a layer, against the measured 0.5), and the mean absolute error was 0.18 eV (20% of the mean size) in rev-vdW-DF2, 0.33 (37%) in r²SCAN+rVV10, 0.18 (21%) in optB88-vdW and 0.27 (30%) in RPBE. These are too few for a pass.", "A lower arrangement may exist. A fragment that is no step's reactant has seldom had such a start.", "Of 161 random states and tops on covered faces, a search twice as long from another seed found one lower by over 0.1 eV for 29 (18%), by 1.12 eV at most, and only a higher one for 25. It found one for 1 of the 2 that had none.", "In 14 random cases with no spin in the narrower cells, VASP's r²SCAN+rVV10 gave the saddles' heights over their two ends within 0.008 eV of this program's on average (1.0% of their mean size), and 0.04 eV at worst."], "outcome": "In DFT a rough band between a minimum of the reactants and one of the products showed no saddle above both, so the top is the highest minimum on it.", "top_above_the_reactants_eV": {"covered": {"rev-vdW-DF2": 0.32, "r²SCAN+rVV10": 0.41, "optB88-vdW": 0.33, "RPBE": 0.28, "range": "0.13 eV, 39% of their mean size (0.09 eV without RPBE)"}, "clean": {"rev-vdW-DF2": 0.23, "r²SCAN+rVV10": 0.29, "optB88-vdW": 0.22, "RPBE": 0.25}}, "top_above_the_free_molecule_eV": {"covered": {"rev-vdW-DF2": -3.16, "r²SCAN+rVV10": -3.79, "optB88-vdW": -3.24, "RPBE": 0.62, "range": "4.41 eV, 163% of their mean size (0.63 eV without RPBE)", "signs": "differ, but only by RPBE's"}, "clean": {"rev-vdW-DF2": -3.28, "r²SCAN+rVV10": -3.96, "optB88-vdW": -3.24, "RPBE": 0.09}}, "rise_of_the_top_from_the_clean_face_eV": {"rev-vdW-DF2": 0.12, "r²SCAN+rVV10": 0.17, "optB88-vdW": 0.0, "RPBE": 0.52, "range": "0.52 eV, 257% of their mean size (0.17 eV without RPBE)", "signs": "too near zero to tell"}, "entrance": "PET-MAD pressed the molecule through the layer onto the slab and lifted it off in several ways, and DFT relaxed only the highest point of the lowest one or two, with the height of its centre held and springs that keep its bonds from stretching far, which can raise it. A point whose layer then moved by over 0.8 Å is passed over, so the easiest way in may be lower. It lay 4.2 Å from the slab, and at -0.28 eV against the free molecule in rev-vdW-DF2. So no clear barrier over the gas was seen, but the potential may hide one further in. The layer moved by up to 0.3 Å in that relaxation, so a point further in may lie higher.", "rates": {"about": "By transition-state theory, at kT/h over the highest in free energy of the top and the two sides, with no tunnelling, diffusion or count of equivalent paths. Where two fragments meet, a constant is per site, and is to be multiplied by both coverages. The adsorbate's atoms vibrate harmonically on a rigid slab, with imaginary modes and those under 50 cm⁻¹ raised to that, which understates the entropy of what is loosely bound. They leave out the layer's own vibrations and the entropy of its arrangements. The products apart have no energy here, so no rise to them is counted.", "°C": [200, 300, 400], "forward": {"rev-vdW-DF2_zero_point_change_to_the_top_eV": 0.0, "rev-vdW-DF2_prefactor_over_the_top_at_300_°C_per_s": "1.8e+13", "log10_rate_constant_per_s": {"rev-vdW-DF2": [9.7, 10.4, 10.9], "r²SCAN+rVV10": [8.8, 9.7, 10.3], "optB88-vdW": [9.7, 10.4, 10.9], "RPBE": [10.2, 10.8, 11.2], "range": [1.4, 1.1, 0.9], "range_without_RPBE": [0.9, 0.7, 0.6]}}, "from_the_gas": {"about": "Of an ideal gas that is trapped at every collision, and then either leaves or takes this step, on 15 sites a nm². It assumes a free way to where the path begins, which may be a ready hole in the layer, so the real chance may be orders of magnitude lower.", "collisions_per_site_and_s_at_10_Pa": [4600.0, 4200.0, 3800.0], "log10_chance_per_collision_if_the_way_in_is_free": {"rev-vdW-DF2": [0.0, 0.0, 0.0], "r²SCAN+rVV10": [0.0, 0.0, 0.0], "optB88-vdW": [0.0, 0.0, 0.0], "RPBE": [-12.1, -11.0, -10.1], "range": [12.1, 11.0, 10.1], "range_without_RPBE": [0.0, 0.0, 0.0]}}}, "in_rev-vdW-DF2": {"apart": {"Rh(acac)(cod)*": "Rh to 5 Rh; O to 1 Rh (×2); C to 1 Rh (×2); C to 2 Rh; H to 1 Rh"}, "along_the_path": {"before": {"eV_against_the_top_on_the_structures_mesh": -0.32, "parting_Rh1–O7_Å": 2.24, "bonded": "Rh to 5 Rh; O to 1 Rh (×2); C to 1 Rh (×2); C to 2 Rh; H to 1 Rh"}, "top": {"eV_against_the_top_on_the_structures_mesh": 0.0, "parting_Rh1–O7_Å": 3.67, "bonded": "Rh to 5 Rh; C to 1 Rh (×3); O to 1 Rh (×2); H to 1 Rh"}, "after": {"eV_against_the_top_on_the_structures_mesh": 0.0, "parting_Rh1–O7_Å": 3.67, "bonded": "Rh to 5 Rh; C to 1 Rh (×3); O to 1 Rh (×2); H to 1 Rh"}}, "at_the_top": {"bonds_to_the_slab_Å": {"Rh1–Rh(s)": [2.6, 2.63, 2.68, 2.68, 2.86], "C6–Rh(s)": [2.19], "O7–Rh(s)": [2.11], "C8–Rh(s)": [2.16], "O15–Rh(s)": [2.14], "C18–Rh(s)": [2.12], "H19–Rh(s)": [1.99]}, "own_bonds_Å": {"C2–C6": 1.5, "C6–O7": 1.32, "C6–C8": 1.46, "C8–C10": 1.43, "C10–C11": 1.5, "C10–O15": 1.27, "Rh1–C16": 2.11, "C16–C18": 1.48, "C18–H19": 1.15, "C18–C20": 1.52, "C20–C23": 1.55, "Rh1–C26": 2.24, "C23–C26": 1.52, "Rh1–C28": 2.17, "C26–C28": 1.41, "C28–C30": 1.52, "C16–C33": 1.53, "C30–C33": 1.54}, "bader_charge_e": -0.53, "bader_charges_e": {"Rh1": 0.2, "C2": 0.01, "C6": 0.61, "O7": -1.02, "C8": -0.12, "C10": 0.81, "C11": -0.01, "O15": -1.07, "C16": -0.08, "C18": -0.12, "C20": 0.05, "C23": 0.04, "C26": -0.12, "C28": -0.08, "C30": 0.05, "C33": 0.03}, "work_function_eV": {"the_layer_alone": 4.69, "with_it": 4.01}, "wavenumbers_cm-1": "30 50 66 90 97 104 113 118 141 146 151 167 180 198 216 225 232 250 259 274 298 303 323 343 387 416 421 466 476 501 529 532 580 619 639 660 749 768 795 813 829 839 853 873 886 914 942 947 965 974 986 995 1000 1008 1028 1047 1056 1076 1119 1143 1161 1174 1189 1197 1216 1231 1251 1260 1286 1291 1314 1325 1326 1336 1346 1378 1397 1401 1415 1417 1418 1423 1435 1437 1457 1465 2331 2795 2813 2838 2872 2873 2911 2925 2926 2935 2972 2984 2997 3004 3040 3041 3051 3062 3079", "to_the_nearest_spectators_Å": ["H12–H(l) 2.19", "H3–O(l) 2.23"], "structure_Å": "Rh1 0.00 0.00 0.83; C2 3.37 -0.99 2.71; H3 4.02 -1.87 2.82; H4 3.07 -0.63 3.70; H5 2.47 -1.28 2.15; C6 4.06 0.11 1.96; O7 3.35 1.20 1.73; C8 5.52 0.11 1.94; H9 6.00 -0.74 2.41; C10 6.26 1.34 1.89; C11 7.63 1.38 2.49; H12 7.65 2.10 3.32; H13 8.33 1.75 1.71; H14 7.96 0.40 2.84; O15 5.83 2.42 1.39; C16 -0.22 1.84 1.83; H17 0.28 2.59 1.19; C18 -1.69 1.98 1.77; H19 -1.97 3.10 1.68; C20 -2.45 1.35 2.93; H21 -1.98 1.68 3.87; H22 -3.48 1.75 2.95; C23 -2.53 -0.19 2.87; H24 -2.77 -0.57 3.88; H25 -3.37 -0.48 2.22; C26 -1.30 -0.95 2.39; H27 -1.53 -2.01 2.12; C28 0.01 -0.73 2.88; H29 0.67 -1.60 2.87; C30 0.31 0.37 3.88; H31 -0.51 0.41 4.62; H32 1.22 0.12 4.44; C33 0.49 1.73 3.18; H34 1.56 1.88 2.98; H35 0.17 2.56 3.84; Rh(s) -0.05 1.37 -1.47; Rh(s) 0.49 -1.30 -1.46; Rh(s) 2.33 0.48 -0.75; Rh(s) -2.28 1.00 -0.02; Rh(s) -1.74 -1.71 -0.07; Rh(s) 4.80 -0.44 -0.02; Rh(s) 4.16 2.23 0.07; Rh(s) -2.81 3.56 -0.07; H(l) 7.57 4.26 2.97; O(l) 5.47 -3.39 2.08"}}, "notes": ["In RPBE the reactant lies above the free molecule at this structure, so barriers and rates from that state mean little there."], "notes_on_the_results": {"doubts": ["Another path has a saddle in rev-vdW-DF2, at +1.26 eV from this top."]}, "run_times": ["a search for a fragment's layers with the learned potential PET-MAD (260 atoms): 11,988 s on 16 vCPUs (AMD EPYC).", "anneals by molecular dynamics, and relaxations with a learned potential, and not DFT (148 atoms): 128 s on one shared H100.", "relaxations with a learned potential, and not DFT (148 atoms): 3 s on one shared H100.", "rev-vdW-DF2 relaxation of a slab in our DFT code, 4 runs (148 atoms): 413 to 619 s each on 16 vCPUs (AMD EPYC).", "rev-vdW-DF2 single point on a slab in our DFT code, with a search for lower electronic states, 3 runs (148 to 183 atoms): 116 to 971 s each on 16 vCPUs (AMD EPYC).", "a search for a fragment's poses with the learned potential PET-MAD (155 atoms): 2,779 s on 16 vCPUs (AMD EPYC).", "a search for a step's saddles with the learned potential PET-MAD, 4 runs (155 to 183 atoms): 1,347 to 4,742 s each on 16 vCPUs (AMD EPYC, Intel Xeon).", "a search for a fragment's poses among spectators with the learned potential PET-MAD (183 atoms): 2,738 s on 16 vCPUs (AMD EPYC).", "rev-vdW-DF2 search for a saddle and its ends in our DFT code, with the learned potential PET-MAD choosing the steps, 2 runs (183 atoms): 3,901 to 12,461 s each on 16 vCPUs (AMD EPYC, Intel Xeon).", "r²SCAN+rVV10 single point on a slab in our DFT code, with a search for lower electronic states, 2 runs (148 to 183 atoms): 291 to 334 s each on 16 vCPUs (AMD EPYC).", "optB88-vdW single point on a slab in our DFT code, with a search for lower electronic states, 2 runs (148 to 183 atoms): 97 to 334 s each on 16 vCPUs (AMD EPYC).", "RPBE single point on a slab in our DFT code, with a search for lower electronic states, 2 runs (148 to 183 atoms): 86 to 92 s each on 16 vCPUs (AMD EPYC).", "rev-vdW-DF2 force constants of an adsorbate by finite differences in our DFT code, 6 runs (183 atoms): 2,083 to 4,373 s each on 16 vCPUs (AMD EPYC, Intel Xeon)."]}